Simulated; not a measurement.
{"formula": "CrSBr", "space_group": "Pmmn", "property": "dielectric response", "method": {"name": "r²SCAN+rVV10 finite displacements for the vibrations and the Born charges, by forces and Berry phases, and HSE06 perturbation theory for the electronic permittivity, at 0 K, in its magnetic order", "program": "dft", "known_error": "In our tests of this method on magnetic insulators in which HSE06 gave a value, most of them with a U, the electronic permittivity was typically 5% from the measured one (12 crystals, whose mean errors reached 10%), and the static one typically 7% (15, many measured at room temperature, whose mean errors reached 21%), but no tested crystal was made of layers or chains."}, "notes": ["Perturbation theory here doesn't take r²SCAN with spin, so the electronic permittivity is HSE06's, on the same structure.", "The indices and the reflectance, at normal incidence, hold well below the gap and above the vibrations, and the polarisability is by Clausius and Mossotti's relation. A single permittivity is a mean over directions, and the single index and the reflectance follow from the mean electronic permittivity. The principal indices are listed lowest first, and the birefringence is their spread.", "Tensors have x along a and y in the plane of a and b, and a Born tensor is that of the atom at its site's listed position, with a row for each direction of the field.", "The listed frequencies are harmonic, at Γ and transverse, with each degenerate set given once. Stability away from Γ wasn't calculated.", "The remaining notes are on the crystal's structure and ground state.", "Without a U, the gap in r²SCAN+rVV10 of a compound with moments on an open d shell can be several times too narrow.", "r²SCAN+rVV10 can choose the wrong magnetic order, or give one to a crystal that really has none."], "caution": "Some of these results are doubtful; see the notes after them.", "values": {"static_permittivity": 9.1, "electronic_permittivity": 6.4, "ionic_permittivity": 2.7, "refractive_index": 2.53, "principal_refractive_indices": [2.114, 2.616, 2.811], "birefringence": 0.697, "reflectance_below_the_gap": 0.188, "electronic_polarisability_Å3_per_formula_unit": 10.2, "static_permittivity_tensor": [[9.85, 0, 0], [0, 12.5, 0], [0, 0, 4.96]], "electronic_permittivity_tensor": [[6.84, 0, 0], [0, 7.9, 0], [0, 0, 4.47]], "born_charges_e": [{"site": "Cr", "mean": 2.62, "tensor": [[3.05, 0, 0], [0, 3.38, 0], [0, 0, 1.43]]}, {"site": "S", "mean": -1.67, "tensor": [[-1.2, 0, 0], [0, -3.4, 0], [0, 0, -0.42]]}, {"site": "Br", "mean": -0.95, "tensor": [[-1.84, 0, 0], [0, 0.01, 0], [0, 0, -1.01]]}], "infrared_active_frequencies_cm-1": [90, 173, 221, 312, 312, 353], "permittivity_that_each_adds": [0.07, 0.48, 0.08, 0.53, 1.46, 0.08], "other_optical_frequencies_cm-1": [72, 96, 124, 195, 197, 255, 302, 340, 362], "highest_polar_longitudinal_frequency_cm-1": 389}, "measured": ["Measured: highest zone-centre phonon 367.5 cm⁻¹ (orthorhombic layered, single crystal, Raman scattering)."], "structure": {"origin_choice": 2, "cell": {"a": 3.527, "b": 4.744, "c": 7.961}, "sites": [["Cr", "2a", 0.25, 0.25, 0.1268], ["S", "2b", 0.25, 0.75, 0.0757], ["Br", "2b", 0.25, 0.75, 0.6498]], "relaxed_in": "r²SCAN+rVV10", "starting_structure": "a calculated one from the Materials Project"}, "ground_state": {"method": "r²SCAN+rVV10", "program": "dft", "energy_above_hull_meV_per_atom": 0, "magnetic_order": "ferromagnetic", "kind_of_order_is_decided_in_this_method": false}, "notes_on_the_results": {"notes": ["Light that passes straight through the layers has indices of 2.616 and 2.811, which differ by 0.195.", "For a field straight across the layers the static permittivity is 4.96. Of the 2.70 that the ions add to the mean permittivity, 1.46 comes from the vibration at 312 cm⁻¹ (kinetic energy 58% S and 42% Cr), 0.53 from that at 312 cm⁻¹ (54% S and 45% Cr) and 0.48 from that at 173 cm⁻¹ (51% Br, 26% S and 23% Cr). The polar vibrations' mean frequency, weighted by what each adds and taken over inverse squares, is 261 cm⁻¹. That leaves out those under 173 cm⁻¹, which together add only 0.07.", "The lowest optical vibration's kinetic energy is 97% Br, and the highest one's 91% S.", "Where the gap without exact exchange is narrow or closed, as it is here, HSE06's electronic permittivity can be far off.", "The structure's symmetry forbids piezoelectricity.", "For comparison, the crystal was relaxed again and calculated wholly in PBEsol, with a U of 2.8 eV on Cr, without dispersion forces. Its volume there is 4.4% larger. Its gap on the k-mesh is then 0.54 eV. That gives a mean electronic permittivity of 9.27 and a static one of 11.6, with the lowest vibration at 53 cm⁻¹. That relaxation, and any run in PBEsol with phonons or Berry phases, count in this record's times, but not in its values.", "The remaining notes are on the crystal's structure and ground state.", "The magnetic order is undecided, since the lowest states are too close to rank with confidence.", "The gap depends on the order: in r²SCAN+rVV10 and on the same k-points, another state, with opposed spins and no net moment, has a gap that is 0.17 eV wider."]}, "run_times": {"this_property": ["r²SCAN+rVV10 finite-difference Γ-point phonons with their ground state (6 atoms, 168 k-points, spin-polarised): 44 s on 16 vCPUs (AMD EPYC).", "r²SCAN+rVV10 single point with Berry-phase polarisation, 7 runs (6 atoms, 440 k-points, spin-polarised): 17 to 27 s each on 4 vCPUs (AMD EPYC), summing to 2.8 min.", "r²SCAN+rVV10 single point with Berry-phase polarisation, 3 runs (6 atoms, 440 k-points, spin-polarised): 13 to 23 s each on 16 vCPUs (AMD EPYC), summing to 54 s.", "HSE06 single point (6 atoms, 60 k-points, spin-polarised): 17 s on 16 vCPUs (AMD EPYC).", "HSE06 DFPT permittivity and Born charges with their ground state (6 atoms, 60 k-points, 864-point k-mesh for the field's response in a reduced basis, 1,344-point k-mesh for the sum of the electric susceptibility, 24-point k-mesh for the exact exchange in that response, spin-polarised): 23 min on 32 vCPUs (AMD EPYC).", "PBEsol+U single point, 2 runs (6 atoms, spin-polarised): 8 s (105 k-points) and 17 s (320 k-points) on 4 vCPUs (AMD EPYC).", "PBEsol+U relaxation (6 atoms, 140 k-points, spin-polarised, 7 steps): 23 s on 4 vCPUs (AMD EPYC).", "PBEsol+U relaxation (6 atoms, 288 k-points, spin-polarised, 3 steps): 9 s on 16 vCPUs (AMD EPYC).", "PBEsol+U single point with band energies, 3 runs (6 atoms, 288 k-points, spin-polarised): from 13 s (bands at 7 k-points) to 21 s (bands at 182 k-points) on 4 vCPUs (AMD EPYC), summing to 50 s.", "PBEsol+U DFPT Γ-point phonons, permittivity and Born charges with their ground state (6 atoms, 288 k-points, 760-point k-mesh for the density and further k-points of its own for the field's response, spin-polarised): 95 s on 16 vCPUs (AMD EPYC).", "Together these used 14 vCPU-hours."]}}